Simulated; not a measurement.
{"formula": "Mn2As", "space_group": "Pnma", "property": "Bader charges", "method": {"name": "r²SCAN, with Bader's analysis of the density", "program": "our DFT code", "known_error": "In our tests on over 100 crystals, our DFT code's and VASP's mean charges of an element differed by 0.01 e in the median, and by about 0.3 e at most, in perchlorates, where our DFT code's match a calculation with all the electrons."}, "notes": ["Sites are numbered by element in the order of the structure's list, and are given only where an element's atoms differ by 0.05 e or more.", "A Bader charge is not an oxidation state: in a salt it's usually smaller, and in an alloy it also counts how the atoms share the space.", "Our own script averages the atoms' charges, and gives any maximum of the density on a bond between two like atoms of a non-metal or metalloid to those atoms.", "Electrons between the atoms, as in an electride, count as an atom's unless the density has a maximum there.", "The remaining notes are on the crystal's structure and ground state.", "r²SCAN can give a metal moments that are too large, or that the real one lacks, and can choose the wrong order.", "r²SCAN's large moments on Mn made several metals' volumes over 5% too large in our tests."], "caution": "The crystal's structure or ground state is in some doubt; see the notes after the results.", "structure": {"cell": {"a": 6.616, "b": 3.802, "c": 7.313}, "sites": [["Mn", "4c", 0.0362, 0.25, 0.1807], ["Mn", "4c", 0.1299, 0.25, 0.5593], ["As", "4c", 0.2409, 0.25, 0.8768]], "relaxed_in": "r²SCAN", "starting_structure": "a calculated one from the Open Quantum Materials Database"}, "values": {"mean_charges_e": {"Mn": 0.65, "As": -1.29}, "charges_of_unlike_sites_e": {"Mn1": 0.84, "Mn2": 0.46}, "mean_basin_volumes_Å3": {"Mn": 12.4, "As": 21.1}}, "ground_state": {"method": "r²SCAN", "program": "our DFT code", "energy_above_hull_meV_per_atom": 30, "magnetic_order": "ferrimagnetic", "kind_of_order_is_decided_in_this_method": false}, "notes_on_the_results": {"notes": ["The remaining notes are on the crystal's structure and ground state.", "The crystal lies 30 meV per atom above another structure of this formula, a measured one (COD 9008324) in space group P4/nmm.", "The magnetic order is undecided, since the lowest states are too close to rank with confidence."]}, "run_times": {"this_property": ["Our DFT code, r²SCAN single point with Bader charges (12 atoms, 500 k-points, spin-polarised): 90 s on 16 vCPUs (Intel Xeon)."]}}